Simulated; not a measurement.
{"formula": "Rb2Cu2SeS", "space_group": "Amm2", "property": "orbital make-up of the electronic states", "method": {"name": "r²SCAN+rVV10, with Löwdin's projections of the states", "program": "our DFT code", "known_error": "In our tests on 61 crystals, our DFT code and VASP agreed within 0.05 eV on a centre and 1 point on a share nine times in ten, but another choice of orbitals often changes a share by 10 to 60% of itself, and typically moves a centre by 0.1 eV, or by 0.3 for an early metal's d and 0.7 for a metal's p."}, "notes": ["Our DFT code projects the states on free atoms' orbitals, made orthogonal by Löwdin's method, and our own script averages over energy, so counts and shares are approximate.", "A shell's centre is the mean energy of the middle 80% of its filled states, over all its element's atoms, and its marks are the means around their 10% and 90% points. Its count includes its share of the bonds, so a formally empty shell has one too.", "Energies are from the valence-band top, and states are counted down to −12 eV, or −17 for Rb 4p, Se 4p and S 3p. A shell may have gaps between its marks, so its centre is a mean and needn't be a level. Weight in a distant band can pull a mark far out, and the centre too.", "The shares of the highest filled and the lowest empty state are means over any states that are degenerate with them. Those within 0.3 eV can differ, since a flatter band nearby can outweigh that state.", "These states are calculated without spin–orbit coupling, which would split Rb 4p and Se 4p.", "The remaining notes are on the crystal's structure and ground state.", "r²SCAN+rVV10 puts Cu's and Ag's filled d levels too high, so such a compound's gap is typically 0.6 to 1.1 eV too narrow, and can close."], "caution": "Some of these results are doubtful; see the notes after them.", "structure": {"cell": {"a": 4.972, "b": 5.009, "c": 14.7}, "sites": [["Rb", "2a", 0, 0, 0], ["Rb", "2b", 0.5, 0, 0.2944], ["Cu", "4c", 0.2512, 0, 0.6401], ["Se", "2a", 0, 0, 0.7688], ["S", "2b", 0.5, 0, 0.5209]], "relaxed_in": "r²SCAN+rVV10", "starting_structure": "a calculated one from the Open Quantum Materials Database"}, "values": {"filled_shells": {"Rb 4p": {"electrons_per_atom": 6.0, "centre_eV": -11.33, "lower_mark_eV": -11.5, "upper_mark_eV": -11.2}, "Cu 3d": {"electrons_per_atom": 9.7, "centre_eV": -2.2, "lower_mark_eV": -3.6, "upper_mark_eV": -1.2}, "Se 4p": {"electrons_per_atom": 5.1, "centre_eV": -2.51, "lower_mark_eV": -4.5, "upper_mark_eV": -0.8}, "S 3p": {"electrons_per_atom": 5.1, "centre_eV": -2.78, "lower_mark_eV": -4.6, "upper_mark_eV": -0.8}}, "shares_within_0.3_eV_of_the_valence_band_top_percent": {"Cu 3d": 58, "Se 4p": 18, "S 3p": 16, "the rest": 8}, "shares_within_0.3_eV_of_the_conduction_band_bottom_percent": {"Se 4p": 3, "Cu 3d": 2, "S 3p": 2, "the rest": 93}, "shares_of_the_highest_filled_state_percent": {"Cu 3d": 58, "Se 4p": 19, "S 3p": 17, "the rest": 6}, "shares_of_the_lowest_empty_state_percent": {"Se 4p": 2, "Cu 3d": 1, "the rest": 96}}, "ground_state": {"method": "r²SCAN+rVV10", "program": "our DFT code", "energy_above_hull_meV_per_atom": 2, "magnetic_order": "none"}, "notes_on_the_results": {"notes": ["The highest energy at which Rb 4p holds most of the states is −11.11 eV, and the next band begins 6.05 eV above that.", "The rest of the states lies in shells that aren't named, such as most elements' outer s, or in no orbital, as between the atoms. At the conduction-band bottom it is so large that the named shells are a poor description. Most metals' empty p shells aren't projected on, so their neighbours' counts and shares take in part of that weight."]}, "run_times": {"this_property": ["Our DFT code, r²SCAN+rVV10 single point with density of states (6 atoms, 180 k-points, 1,584-point k-mesh for the density of states): 45 s on 16 vCPUs (Intel Xeon)."]}}